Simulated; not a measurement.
{"series": "Exchange of hydroxide, oxide or water for C₂H₂O₄, to give Ti(IV) with n × oxalate, at a net charge of 0", "what_changes": "the number of ligands, n", "about": "These values are gathered from the members' own records, and the series may have further members that aren't given here. A pair of members is compared in the methods that have both. The methods disagree on it if two put it in opposite orders, each by more than any stated margin, and it's otherwise too close to tell if one is within that margin. Signs are counted likewise. A percentage is null where the mean size is within the margin. Agreement between methods doesn't show that they're right.", "quantities": [{"quantity": "log₁₀ K of exchange, with 12 outer waters", "methods_and_checks": ["Single points in def2-TZVPD and SMD water, with any CCSD(T) in a local approximation (DLPNO) and near its basis limit, on B3LYP-D4's structures and vibrations of the lowest forms that a learned potential proposed, at 25 °C. Any CCSD(T) has ωB97M-V's outer waters. All methods share their arrangements, which scatter by about 6 kJ/mol a solute, so small differences between members may be chance. We found too few measured constants of this sort to check it. As a rough guide, this is the check of our binding constants. Against 553 binding constants that were measured, or follow from measured constants, ωB97M-V's values with 12 outer waters were 2.5 powers of ten off on average (50% of their mean size), with a mean error of +1.8.", "The local approximation can err more for a metal's oxo ions than for other species. On seven such reactions it was within 0.04 eV of canonical CCSD(T) for four, and off by 1.0, 2.2 and 2.3 powers of ten for the rest, the last being for HMnO₄'s pKa with no outer waters, which it puts at −2.0 against the canonical −4.3 (about 50% off)."], "members": [{"member": "n = 1", "note": "[Ti(OH)₄(H₂O)₂] + C₂H₂O₄ ⇌ [Ti(C₂O₄)(OH)₂(H₂O)₂] + 2 H₂O.", "ωB97M-V": 12.3, "PBE0-D3(BJ)": 13.7, "r²SCAN-D4": 11.4, "CCSD(T)": 14.3}, {"member": "n = 2", "note": "[Ti(C₂O₄)(OH)₂(H₂O)₂] + C₂H₂O₄ ⇌ [Ti(C₂O₄)₂(H₂O)₃] + H₂O.", "ωB97M-V": 1.8, "PBE0-D3(BJ)": 2.2, "r²SCAN-D4": 3.6, "CCSD(T)": 4.9}], "agreement": {"margin": 0.5, "all methods": {"on_each_member's_sign": {"agree": 2, "disagree": 0}, "on_each_pair's_order": {"agree": 1, "disagree": 0}}, "PBE0-D3(BJ) against ωB97M-V": {"on_each_member's_sign": {"agree": 2, "disagree": 0}, "on_each_pair's_order": {"agree": 1, "disagree": 0}, "mean_difference": 0.9, "mean_absolute_difference_as_percent_of_the_mean_size": 12.8, "mean_absolute_difference_in_changes_between_members_as_percent_of_their_mean_size": 9.5}, "r²SCAN-D4 against ωB97M-V": {"on_each_member's_sign": {"agree": 2, "disagree": 0}, "on_each_pair's_order": {"agree": 1, "disagree": 0}, "mean_difference": 0.45, "mean_absolute_difference_as_percent_of_the_mean_size": 19.1, "mean_absolute_difference_in_changes_between_members_as_percent_of_their_mean_size": 25.7}, "CCSD(T) against ωB97M-V": {"on_each_member's_sign": {"agree": 2, "disagree": 0}, "on_each_pair's_order": {"agree": 1, "disagree": 0}, "mean_difference": 2.55, "mean_absolute_difference_as_percent_of_the_mean_size": 36.2, "mean_absolute_difference_in_changes_between_members_as_percent_of_their_mean_size": 10.5}}}, {"quantity": "log₁₀ K of exchange, with no outer waters", "methods_and_checks": ["Single points in def2-TZVPD and SMD water, with any CCSD(T) in a local approximation (DLPNO) and near its basis limit, on B3LYP-D4's structures and vibrations of the lowest forms that a learned potential proposed, at 25 °C. Each species' form was chosen by ωB97M-V, allowing for outer waters, and so needn't be its lowest without them, or in another method. We found too few measured constants of this sort to check it. As a rough guide, this is the check of our binding constants. Against 553 binding constants that were measured, or follow from measured constants, ωB97M-V's values with no outer waters were 9.3 powers of ten off on average (185% of their mean size), with a mean error of +9.3.", "The local approximation can err more for a metal's oxo ions than for other species. On seven such reactions it was within 0.04 eV of canonical CCSD(T) for four, and off by 1.0, 2.2 and 2.3 powers of ten for the rest, the last being for HMnO₄'s pKa with no outer waters, which it puts at −2.0 against the canonical −4.3 (about 50% off)."]}, {"quantity": "the product's shortest bond from the centre to that ligand, in Å", "methods_and_checks": ["B3LYP-D4 in C-PCM water, with no outer waters. Each species' form was chosen by ωB97M-V, allowing for outer waters, and so needn't be its lowest without them, or in another method."], "members": [{"member": "n = 1", "note": "In [Ti(C₂O₄)(OH)₂(H₂O)₂].", "B3LYP-D4": 1.983}, {"member": "n = 2", "note": "In [Ti(C₂O₄)₂(H₂O)₃].", "B3LYP-D4": 1.907}]}]}